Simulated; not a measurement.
{"formula": "MnGaCl5", "space_group": "C2/c", "property": "altermagnetism and spin splitting", "method": {"name": "r²SCAN+U+rVV10 (U = 1.7 eV on Mn)", "program": "dft", "known_error": "Its classing of a given order agreed with a second analysis for all 137 antiferromagnets in our tests, and r²SCAN overstated the largest splitting by 40% in the one metal that we set against photoemission (Yang et al., arXiv:2405.12575)."}, "notes": ["These values belong to the calculated collinear order, which may well not be the real one, and another order would have others.", "In the calculated order, spins are opposed in all of the Mn–Mn pairs at 4.66 Å and in none at 6.66 Å. The real crystal's pattern can be another.", "The remaining notes are on the crystal's structure and ground state.", "In our tests on five chlorides and bromides, the gap in r²SCAN with a U was up to 1.5 eV too narrow.", "r²SCAN+U+rVV10 can choose the wrong magnetic order, or give one to a crystal that really has none."], "caution": "Some of these results are doubtful; see the notes after them.", "structure": {"cell": {"a": 9.655, "b": 9.168, "c": 9.329, "beta": 118.34}, "sites": [["Mn", "4a", 0, 0, 0], ["Ga", "4e", 0, 0.4043, 0.25], ["Cl", "4e", 0, 0.9258, 0.25], ["Cl", "8f", 0.0264, 0.2791, 0.4605], ["Cl", "8f", 0.2009, 0.446, 0.8408]], "relaxed_in": "r²SCAN+U+rVV10 (U = 1.7 eV on Mn)", "starting_structure": "a calculated one from the Alexandria database"}, "values": {"is_altermagnet": true, "largest_spin_moment_within_a_sphere_μB": 4.42, "wave_type": "d", "mean_splitting_in_the_top_1_eV_of_filled_states_eV": 0.026, "mean_splitting_in_the_bottom_1_eV_of_empty_states_eV": 0.1, "largest_splitting_in_those_filled_states_eV": 0.117, "is_clearly_below_other_sorts_of_order": false, "best_other_order_less_best_altermagnet_meV_per_magnetic_atom": 0.0}, "ground_state": {"method": "r²SCAN+U+rVV10", "program": "dft", "energy_above_hull_meV_per_atom": 49, "magnetic_order": "antiferromagnetic"}, "notes_on_the_results": {"notes": ["It is an altermagnet, of d-wave type. No translation or inversion takes one spin's atoms to the other's, but a twofold rotation does. So the two spins' bands are split, with a sign that changes across two surfaces through Γ. Of the orders that were searched, the best that isn't an altermagnet lies within 0.5 meV per Mn of it, which is too close to rank. That compares the best order of each sort on the structure and k-points of the search's rougher runs, and so leaves out what each gains by relaxing. The two oppose about the same shares of the near pairs of spins, so a list of orders by those shares may show them as one. An order that alternates from cell to cell is no altermagnet. For each of the 5 distinct ways to double the cell, the one that is most like this order was also run, with no atom moved from this order's own relaxed structure. The lowest of those, which alternates across the (010) planes, lies within 0.5 meV per Mn of it, which is too close to rank. The energy that is given for the best other order counts the lowest of the doubled cells too.", "The splittings leave out spin–orbit coupling, and are between each band and the same band of the other spin at its k-point. A mean splitting is over a mesh of 251 k-points that is skewed to keep off the planes where symmetry allows no splitting. The largest splitting found in the top 1 eV of the filled states is 0.12 eV, between −0.96 and −0.85 eV from the valence top, at a point near k = (0.14, 0.63, 0.27). Bands are paired in order of energy, which understates a splitting where they cross. Here k is in the reciprocal axes of the conventional cell."]}, "run_times": {"this_property": ["r²SCAN+U+rVV10 single point with band energies (14 atoms, 128 k-points, bands at 125 k-points, spin-polarised): 17 s on 16 vCPUs (AMD EPYC).", "r²SCAN+U+rVV10 single point, 6 runs (spin-polarised): from 7 s (14 atoms, 72 k-points) to 16 s (28 atoms, 36 k-points) on 16 vCPUs (AMD EPYC), summing to 78 s.", "Together these used 25 vCPU-minutes."]}}